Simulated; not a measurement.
{"formula": "C12H12O4", "space_group": "P2_1", "property": "band gap", "method": {"name": "HSE06, without phonons or spin–orbit coupling, but for the values that name the coupling", "program": "dft", "known_error": ""}, "structure": {"cell": {"a": 6.878, "b": 6.425, "c": 10.669, "beta": 99.62}, "sites": [["C", "2a", 0.0084, 0, 0.195], ["C", "2a", 0.0231, 0.4916, 0.6738], ["C", "2a", 0.0764, 0.004, 0.9268], ["C", "2a", 0.1149, 0.0192, 0.8031], ["C", "2a", 0.1516, 0.9913, 0.4316], ["C", "2a", 0.1876, 0.0367, 0.162], ["C", "2a", 0.2231, 0.0541, 0.0309], ["C", "2a", 0.3028, 0.0777, 0.7821], ["C", "2a", 0.3425, 0.9458, 0.3846], ["C", "2a", 0.3599, 0.075, 0.2676], ["C", "2a", 0.4077, 0.1224, 0.0073], ["C", "2a", 0.4461, 0.1305, 0.8838], ["H", "2a", 0.0685, 0.4532, 0.0586], ["H", "2a", 0.1242, 0.4842, 0.8754], ["H", "2a", 0.1237, 0.8823, 0.505], ["H", "2a", 0.1434, 0.4185, 0.2817], ["H", "2a", 0.1593, 0.1467, 0.4751], ["H", "2a", 0.332, 0.0837, 0.6856], ["H", "2a", 0.3478, 0.7809, 0.3581], ["H", "2a", 0.3746, 0.4818, 0.5498], ["H", "2a", 0.4088, 0.6768, 0.1327], ["H", "2a", 0.4404, 0.3257, 0.3764], ["H", "2a", 0.4986, 0.0324, 0.2378], ["H", "2a", 0.5216, 0.17, 0.0844], ["O", "2a", 0.0213, 0.4834, 0.3011], ["O", "2a", 0.1922, 0.4877, 0.6493], ["O", "2a", 0.3606, 0.294, 0.2933], ["O", "2a", 0.5021, 0.9922, 0.4845]], "relaxed_in": "r²SCAN+rVV10", "starting_structure": "a measured one from the Crystallography Open Database"}, "values": {"band_gap_eV": 2.81, "gap_type": "direct", "valence_top_at": "Γ", "conduction_bottom_at": "Γ", "least_direct_gap_eV": 2.81, "band_gap_with_spin_orbit_eV": 2.81}, "ground_state": {"method": "r²SCAN+rVV10", "program": "dft", "energy_above_hull_meV_per_atom": 203, "band_gap_eV": 2.08, "magnetic_order": "none"}, "notes_on_the_results": {"notes": ["Spin–orbit coupling doesn't change the gap in r²SCAN on this structure, and so is taken not to change HSE06's.", "The remaining notes are on the crystal's structure and ground state.", "Its volume ends 6% smaller than in the measured structure from which it began. The calculation leaves out thermal and zero-point expansion."]}, "run_times": {"this_property": ["HSE06 single point with band energies (56 atoms, 24 k-points, bands at 4 k-points): 69 s on 16 vCPUs (Intel Xeon).", "r²SCAN single point, 2 runs (56 atoms): 12 s (24 k-points) and 44 s (90 k-points) on 16 vCPUs (Intel Xeon).", "r²SCAN single point with band energies, 2 runs (56 atoms, 24 k-points): 13 s (bands at 20 k-points) and 58 s (bands at 76 k-points) on 16 vCPUs (Intel Xeon).", "r²SCAN+SOC single point with band energies (56 atoms, 24 k-points, with a search for the band edges over many further k-points): 2.1 min on 16 vCPUs (Intel Xeon).", "Together these used 87 vCPU-minutes.", "Of these, the runs added for a study of the band edges with spin–orbit coupling (methods run: r²SCAN, r²SCAN+SOC) used 68 vCPU-minutes.", "A calculation may also rest on runs that weren't added for it."]}}